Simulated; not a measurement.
{"formula": "EuY2TaO7", "space_group": "Cmcm", "property": "electric field gradients and quadrupole couplings", "method": {"name": "r²SCAN", "program": "dft", "known_error": "In our tests on 74 crystals, none a known magnet or with a U, 83 quadrupole couplings lay typically 10% from the measured ones, but small ones can be far off, and in four salts with nearly degenerate d orbitals Fe's Mössbauer splittings were mostly 1.6 to 3 times too large."}, "notes": ["The gradients are for atoms at rest. Vzz is the tensor's principal value of largest size. A coupling is the size of eQVzz/h, for the isotope's tabulated quadrupole moment Q (Stone, IAEA, INDC(NDS)-0833, 2021). A site's number counts its element's sites in the structure's order.", "Spin–orbit coupling is left out, which can move the gradients at and beside Eu and Ta. In our tests it moved some heavy elements' by next to nothing, and Bi's in Bi₂Se₃ by over half.", "The gradients are those of the magnetic state, whose order, uneven filling of the orbitals or slight distortion can give a site a gradient or an asymmetry that the structure's symmetry forbids. Where it makes a site's atoms differ, the largest is given. An NQR line leaves out the hyperfine field of that order, which would split it.", "The remaining notes are on the crystal's structure and ground state.", "r²SCAN puts Eu's filled 4f levels too high, which narrows the gap of a compound of divalent Eu or closes it, and its volume can be 5% too small. It also binds trivalent Eu too weakly, by about 0.6 eV for each Eu atom beyond its usual error, in our test against measurement.", "Beside the open 4f shell of trivalent Ce, Eu or Yb, the gap in r²SCAN usually opens at the 4f levels, and was 4 to 8 times too narrow in our tests on five oxides.", "r²SCAN can choose the wrong magnetic order, or give one to a crystal that really has none."], "caution": "Some of these results are doubtful; see the notes after them.", "structure": {"cell": {"a": 7.462, "b": 10.497, "c": 7.512}, "sites": [["Eu", "4a", 0, 0, 0], ["Y", "8g", 0.2331, 0.2669, 0.25], ["Ta", "4b", 0, 0.5, 0], ["O", "4c", 0, 0.1392, 0.25], ["O", "4c", 0, 0.4352, 0.25], ["O", "4c", 0, 0.8672, 0.25], ["O", "16h", 0.1941, 0.3744, 0.5322]], "relaxed_in": "r²SCAN", "starting_structure": "a guess, made by putting other elements into another crystal's structure, and relaxing or resizing it with learned potentials"}, "values": {"sites": {"Eu": {"Vzz_1e21_V_per_m2": null}, "Y": {"Vzz_1e21_V_per_m2": -8.74, "asymmetry": 0.9}, "Ta": {"Vzz_1e21_V_per_m2": 31.5, "asymmetry": 0.31, "isotope": "181Ta", "quadrupole_coupling_size_MHz": 2413, "highest_NQR_line_MHz": 512}, "O1": {"Vzz_1e21_V_per_m2": -3.41, "asymmetry": 0.15, "Vzz_axis": "along a", "isotope": "17O", "quadrupole_coupling_size_MHz": 2.11, "highest_NQR_line_MHz": 0.63}, "O2": {"Vzz_1e21_V_per_m2": -1.4, "asymmetry": 0.4, "Vzz_axis": "along a", "isotope": "17O", "quadrupole_coupling_size_MHz": 0.867, "highest_NQR_line_MHz": 0.253}, "O3": {"Vzz_1e21_V_per_m2": -0.99, "asymmetry": 0.22, "Vzz_axis": "along a", "isotope": "17O", "quadrupole_coupling_size_MHz": 0.611, "highest_NQR_line_MHz": 0.182}, "O4": {"Vzz_1e21_V_per_m2": 1.8, "asymmetry": 0.75, "Vzz_axis": "at 68° to its shortest bond (to Ta)", "isotope": "17O", "quadrupole_coupling_size_MHz": 1.12, "highest_NQR_line_MHz": 0.308}}}, "ground_state": {"method": "r²SCAN", "program": "dft", "energy_above_hull_meV_per_atom": 0, "magnetic_order": "ferromagnetic", "kind_of_order_is_decided_in_this_method": false}, "notes_on_the_results": {"notes": ["In 10²¹ V/m², Vzz comes out as −17.3 (asymmetry 0.87) at Eu. That isn't given as a value, since the f shell isn't half full, and this calculation can't be relied on for which of its orbitals are filled.", "By Löwdin's projections, O1's p orbital along the axis of Vzz holds 1.69 electrons, and the two across it 1.63 each on average; O2's p orbital along the axis of Vzz holds 1.70 electrons, and the two across it 1.66 each on average; O4's p orbital along the axis of Vzz holds 1.65 electrons, and the two across it 1.67 each on average. These counts move charge from anions to cations, so they compare only between sites with like neighbours, and to about 0.03 electron. In our tests an imbalance of under 0.2 electron followed the gradient poorly.", "Where the asymmetry is near 1, Vzz's sign and axis say little.", "The remaining notes are on the crystal's structure and ground state.", "Its Eu has a moment of about 6 μB, which marks it as trivalent, or nearly so. The real trivalent ion has no moment in its ground state, since its orbital moment, which is left out here, cancels its spin. r²SCAN also puts its one empty majority-spin 4f level at or just above the Fermi level, which closes any real gap or makes it far too narrow.", "The magnetic order is undecided, since the lowest states are too close to rank with confidence.", "The gap depends on the order: in r²SCAN and on the same k-points, another state, with opposed spins and no net moment, has a gap that is 0.10 eV wider."]}, "run_times": {"this_property": ["r²SCAN single point with electric field gradients (22 atoms, 192 k-points, spin-polarised): 66 s on 16 vCPUs (Intel Xeon).", "r²SCAN single point (22 atoms, 192 k-points, spin-polarised): 62 s on 16 vCPUs (AMD EPYC).", "Together these used 34 vCPU-minutes."]}}